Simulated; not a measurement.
{"material": "amorphous Ta₁₆Ti₁₂Te₇₂ oxide", "family": "optical oxide films and glasses", "design": {"base": "Te", "second": "Ta", "second_percent": 16, "third": "Ti", "third_percent": 12, "fourth": null, "fourth_percent": 0}, "nominal_atomic_percent": {"O": 67.53, "Ta": 5.19, "Te": 23.38, "Ti": 3.9}, "method": "One cell of this glass, which learned potentials quenched from the melt and DFT then relaxed. One cell's values scatter about the glass's. Springs kept the hot anions from pairing. So fast a quench leaves more disorder than a real glass has, and the composition may really crystallise or unmix. VASP then calculated the cells in r²SCAN+rVV10 at one k-point, without spin. A cell counts as relaxed if no force is over 0.15 eV/Å. A learned potential proposes how the ions follow a strain or a field, and directions in which it slides are pinned. That can leave one cell's modulus a fifth too high. The moduli are Voigt's averages, an upper bound. Neighbours are counted within 1.32 times the cation's usual distance to its three nearest anions, and their means are over the cations. The mean bond length averages each kind of bond's median. The formation energy is from the elements' crystals and molecules, whose runs had their own cutoff and k-meshes, with no correction. The electrons' responses are plain r²SCAN's. The spectrum is of independent electrons on a finer mesh, with the empty bands raised by HSE06's shift. Tauc's line is fitted where α is 30,000 to 200,000 per cm, and no gap is given where it ends well below the cells' lowest transitions. The index is at 633 nm, from ε∞ in a finite field, with that spectrum's dispersion.", "check_against_measurements": {"summary": "Against measurements on dense films and bulk glasses of oxides and oxynitrides, this method's mean error, and its root-mean-square error in a change, were: density 1% low and 5% (45 cases); Young's modulus 18% low and 21% (29 cases); index 1% high and 3% (34 cases); dielectric constant κ 3% low and 37% (76 cases); Tauc gap 13% low and 23% (31 cases, and 1 with no value). Over amorphous materials of all sorts, they were 1% high and 2% for 50 bond lengths, and 1% high and 13% for 53 coordination numbers. No formation energy or thermal conductivity was compared.", "properties": {"density": {"bar": "met", "least_change_taken_as_resolved": "12%"}, "Young's modulus": {"bar": "missed, with an error in a change of 21% (23% among films), against a bar of 11% and 64% for predicting no change", "least_change_taken_as_resolved": "26%"}, "refractive index": {"bar": "missed, with an error in a change of 4.1% among films, against a bar of 3.5% and 19% for predicting no change", "least_change_taken_as_resolved": "7%"}, "dielectric constant κ": {"bar": "missed, with an error in a change of 37% (45% among films), against a bar of 15% and 90% for predicting no change", "least_change_taken_as_resolved": "57%"}, "Tauc gap": {"bar": "missed, with an error in a change of 23%, against a bar of 9% and 39% for predicting no change", "least_change_taken_as_resolved": "26%"}, "mean bond length": {"bar": "missed, with an error in a change of 2.7% among films, against a bar of 2% and 22% for predicting no change", "least_change_taken_as_resolved": "4%"}, "mean coordination number": {"bar": "missed, with an error in a change of 13% (15% among films), against a bar of 10% and 69% for predicting no change", "least_change_taken_as_resolved": "17%"}}}, "atoms_in_the_cell": {"O": 69, "Ta": 6, "Te": 23, "Ti": 4}, "density_g_per_cm3": 5.869, "youngs_modulus_gpa": 59.779, "mean_coordination": 4.545, "mean_bond_length_angstrom": 1.971, "formation_energy_ev_per_atom": -1.739, "bulk_modulus_gpa": 42.97, "shear_modulus_gpa": 23.57, "hse06_gap_between_levels_at_gamma_ev": 3.766, "failures": ["It gave no response to a field. The electrons didn't reach self-consistency."], "structure_from_the_learned_potential": {"cubic_cell_side_angstrom": 11.358, "positions_angstrom": {"O": [[9.254, 9.573, 10.132], [9.721, 7.446, 4.906], [8.702, 0.104, 6.879], [7.156, 6.372, 9.433], [1.278, 9.334, 5.75], [5.196, 6.727, 11.219], [7.977, 1.229, 2.827], [3.427, 4.458, 6.606], [7.247, 8.573, 0.057], [0.265, 4.721, 10.864], [7.32, 3.781, 3.596], [5.331, 7.957, 4.699], [2.716, 7.691, 0.829], [11.139, 4.642, 6.051], [1.699, 0.128, 3.858], [1.709, 0.744, 10.814], [3.303, 4.189, 3.704], [9.128, 9.644, 1.602], [3.701, 10.218, 5.225], [10.526, 1.06, 3.678], [9.009, 10.292, 3.944], [8.961, 4.259, 9.976], [6.286, 3.937, 8.536], [10.89, 10.2, 7.631], [1.183, 5.172, 2.06], [6.095, 2.716, 5.982], [11.215, 2.752, 1.573], [10.191, 4.675, 3.424], [2.859, 2.31, 8.436], [0.832, 2.966, 4.182], [9.03, 0.615, 0.494], [1.968, 9.714, 10.913], [4.884, 11.335, 7.437], [4.998, 2.024, 3.39], [2.784, 9.713, 7.957], [8.224, 3.59, 1.014], [5.485, 3.441, 1.374], [3.755, 4.773, 9.697], [6.3, 1.168, 0.882], [0.461, 8.725, 9.185], [1.588, 4.621, 8.359], [4.871, 8.34, 2.155], [4.976, 6.501, 7.938], [2.56, 2.212, 2.006], [6.627, 10.015, 5.342], [8.943, 6.266, 7.654], [0.032, 0.097, 1.558], [9.953, 7.148, 10.118], [6.053, 5.902, 2.358], [4.698, 9.488, 10.903], [8.49, 2.668, 7.501], [11.286, 7.29, 7.193], [2.884, 6.891, 3.432], [5.423, 5.053, 4.988], [7.632, 8.136, 3.243], [10.922, 2.923, 8.829], [8.313, 6.252, 0.512], [7.685, 1.518, 9.722], [2.579, 7.025, 6.699], [9.989, 7.294, 1.918], [4.004, 2.268, 10.896], [11.255, 8.913, 0.397], [2.514, 7.33, 9.173], [3.359, 2.132, 5.715], [3.87, 0.032, 1.03], [10.93, 1.371, 6.742], [7.056, 7.896, 7.041], [0.078, 9.2, 3.453], [8.714, 4.873, 5.551]], "Ta": [[9.161, 8.081, 0.281], [9.666, 8.497, 3.348], [4.335, 1.905, 1.452], [0.916, 1.665, 2.9], [9.398, 0.118, 2.463], [4.629, 3.206, 4.832]], "Te": [[1.964, 9.584, 4.0], [7.4, 0.187, 11.02], [3.158, 11.217, 6.797], [1.989, 3.246, 6.923], [7.423, 4.875, 10.966], [9.696, 1.427, 8.345], [2.602, 3.359, 10.094], [5.854, 8.145, 10.18], [9.966, 3.552, 4.95], [6.929, 5.63, 3.993], [10.673, 4.814, 9.242], [6.883, 5.947, 7.573], [5.522, 8.928, 6.409], [3.442, 11.003, 10.567], [0.214, 10.824, 11.092], [9.956, 8.554, 8.605], [6.531, 2.257, 7.786], [6.129, 9.248, 3.422], [1.875, 5.391, 3.893], [4.201, 6.625, 1.658], [1.359, 7.662, 10.828], [10.735, 4.575, 1.503], [10.319, 11.01, 5.988]], "Ti": [[7.082, 2.753, 2.098], [3.281, 5.917, 8.108], [10.046, 6.235, 6.253], [1.595, 8.298, 7.435]]}}, "structure_relaxed_by_dft": {"cubic_cell_side_angstrom": 11.458, "positions_angstrom": {"O": [[9.386, 9.659, 10.23], [9.773, 7.528, 4.939], [8.683, 0.139, 7.101], [7.232, 6.452, 9.478], [1.228, 9.421, 5.84], [5.329, 6.817, 11.322], [8.033, 1.259, 2.809], [3.426, 4.537, 6.726], [7.338, 8.679, 0.015], [0.243, 4.746, 10.949], [7.391, 3.812, 3.602], [5.363, 8.007, 4.713], [2.82, 7.667, 0.744], [11.291, 4.74, 6.077], [1.629, 0.101, 3.921], [1.781, 0.658, 11.026], [3.327, 4.146, 3.742], [9.199, 9.726, 1.596], [3.636, 10.308, 5.276], [10.586, 1.096, 3.647], [9.044, 10.387, 3.922], [9.04, 4.365, 10.024], [6.336, 4.0, 8.559], [10.904, 10.327, 7.73], [1.244, 5.177, 2.06], [6.173, 2.715, 6.018], [11.362, 2.784, 1.58], [10.346, 4.708, 3.436], [2.911, 2.384, 8.579], [0.85, 2.975, 4.212], [9.073, 0.615, 0.485], [2.024, 9.75, 10.986], [4.923, 11.36, 7.461], [4.995, 1.968, 3.435], [2.785, 9.779, 8.009], [8.309, 3.674, 0.982], [5.55, 3.447, 1.468], [3.778, 4.854, 9.819], [6.372, 1.237, 0.849], [0.475, 8.784, 9.234], [1.61, 4.66, 8.491], [4.937, 8.353, 2.155], [5.023, 6.537, 8.005], [2.587, 2.116, 2.053], [6.643, 10.057, 5.355], [9.007, 6.323, 7.678], [11.455, 0.079, 1.558], [10.066, 7.236, 10.213], [6.12, 5.941, 2.4], [4.759, 9.548, 10.989], [8.513, 2.717, 7.58], [11.375, 7.366, 7.228], [2.991, 6.858, 3.38], [5.447, 5.022, 4.98], [7.687, 8.185, 3.27], [10.966, 3.043, 8.837], [8.387, 6.342, 0.484], [7.726, 1.562, 9.823], [2.594, 7.079, 6.795], [10.066, 7.392, 1.926], [4.011, 2.377, 11.077], [11.385, 9.015, 0.394], [2.541, 7.405, 9.26], [3.417, 2.2, 5.856], [3.998, 0.015, 1.02], [10.904, 1.397, 6.845], [7.08, 7.952, 7.059], [0.034, 9.283, 3.527], [8.864, 4.922, 5.558]], "Ta": [[9.255, 8.172, 0.28], [9.721, 8.586, 3.372], [4.381, 1.899, 1.484], [0.903, 1.657, 2.931], [9.454, 0.124, 2.463], [4.682, 3.173, 4.862]], "Te": [[1.908, 9.676, 4.101], [7.448, 0.227, 11.104], [3.178, 11.281, 6.883], [2.04, 3.295, 7.062], [7.524, 4.96, 11.045], [9.726, 1.535, 8.477], [2.633, 3.445, 10.222], [5.937, 8.237, 10.267], [10.145, 3.628, 4.993], [6.965, 5.625, 4.034], [10.773, 4.911, 9.327], [6.955, 6.015, 7.634], [5.556, 8.971, 6.421], [3.486, 11.055, 10.696], [0.233, 10.894, 11.214], [10.067, 8.637, 8.717], [6.572, 2.315, 7.839], [6.171, 9.263, 3.43], [1.952, 5.402, 3.879], [4.293, 6.641, 1.626], [1.435, 7.737, 10.903], [10.895, 4.602, 1.524], [10.253, 11.145, 6.156]], "Ti": [[7.186, 2.798, 2.068], [3.331, 5.974, 8.193], [10.132, 6.319, 6.284], [1.591, 8.352, 7.498]]}}, "run_times": ["melt and quench on the learned potential PET-MAD-S 1.6 (with VASP's single points, to correct its pressure), 6 runs (98 to 102 atoms): 6,769 to 11,610 s each on 4 vCPUs (AMD EPYC).", "r²SCAN+rVV10 relaxation in VASP, 6 runs (98 to 102 atoms): 432 to 1,337 s each on 16 vCPUs (AMD EPYC, Intel Xeon).", "r²SCAN response to a field in VASP, 3 runs (98 to 102 atoms): 1,851 to 3,119 s each on 16 vCPUs (AMD EPYC, Intel Xeon).", "r²SCAN+rVV10 force constants in VASP, 3 runs (98 to 102 atoms): 459 to 730 s each on 16 vCPUs (AMD EPYC, Intel Xeon).", "r²SCAN+rVV10 elastic constants in VASP, 6 runs (98 to 102 atoms): 709 to 1,509 s each on 16 vCPUs (AMD EPYC).", "HSE06 levels in VASP, 4 runs (98 to 102 atoms): 252 to 368 s each on 16 vCPUs (AMD EPYC, Intel Xeon).", "r²SCAN optical spectrum in VASP, 4 runs (98 to 102 atoms): 421 to 833 s each on 16 vCPUs (AMD EPYC, Intel Xeon).", "r²SCAN response to a field in VASP, with no result: 3,905 s on 16 vCPUs (Intel Xeon)."]}